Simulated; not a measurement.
{"formula": "Fe3B7O13I", "space_group": "F-43c", "property": "magnetic ground state among collinear orders", "method": {"name": "r²SCAN+U (U = 2.5 eV on Fe)", "program": "dft", "known_error": "On oxides and halides with a U in our tests, it told rightly whether a magnet has a net moment or is an antiferromagnet in 158 of 184, missed measured ordered moments by 0.3 μB on average, and gave an order to 10 of 11 that really have none. Its competing phases and elements may have used any of our builds. Put on one zero, their energies agreed within 0.13 meV per atom in nine of ten, but about one magnetic run in fifty ended in another state."}, "notes": ["The moments are spins alone, and a site's is that within a sphere whose radius is about 0.4 of its atom's shortest bond.", "The values with spin–orbit coupling rest on a further run, with no atom moved and the spins started along c. All the others leave it out.", "A real form can lie above another if it is made at high pressure or temperature. DFT can also misrank two forms, as r²SCAN puts rutile above anatase, and hcp Co above bcc.", "In our tests on oxides, the gap in r²SCAN with a U missed measured ones by 0.5 eV on average, and was about as often too wide as too narrow."], "caution": "Some of these results are doubtful; see the notes after them.", "values": {"magnetic_order": "antiferromagnetic", "kind_of_order_is_decided_in_this_method": true, "net_moment_μB_per_formula_unit": 0.0, "site_moments_μB": {"Fe": [3.45, -3.45]}, "with_spin_orbit": {"sizes_of_spin_moments_μB": {"Fe": 3.45}}, "without_it_on_the_same_k_points": {"sizes_of_spin_moments_μB": {"Fe": 3.45}}, "list_of_orders": [{"order": "the ground state's order (spins opposed in half of the Fe–Fe pairs at 4.32 Å, all of the other Fe–Fe pairs at 6.11 Å and all of the bridged Fe–Fe pairs at 6.11 Å)", "energy_meV_per_magnetic_atom": -16.7}, {"order": "spins opposed in half of the Fe–Fe pairs at 4.32 Å, 2/3 of the other Fe–Fe pairs at 6.11 Å and 2/3 of the bridged Fe–Fe pairs at 6.11 Å", "energy_meV_per_magnetic_atom": -11.3}, {"order": "spins opposed in 1/4 of the Fe–Fe pairs at 4.32 Å, half of the other Fe–Fe pairs at 6.11 Å and half of the bridged Fe–Fe pairs at 6.11 Å", "energy_meV_per_magnetic_atom": -8.9}, {"order": "parallel spins", "energy_meV_per_magnetic_atom": 0}]}, "structure": {"cell": {"a": 12.215}, "sites": [["Fe", "24c", 0, 0.25, 0.25], ["B", "24d", 0.25, 0, 0], ["B", "32e", 0.0797, 0.0797, 0.0797], ["O", "8a", 0, 0, 0], ["O", "96h", 0.0202, 0.0953, 0.1796], ["I", "8b", 0.25, 0.25, 0.25]], "relaxed_in": "r²SCAN+U (U = 2.5 eV on Fe)", "starting_structure": "a calculated one from the Materials Project"}, "ground_state": {"method": "r²SCAN+U", "program": "dft", "energy_above_hull_meV_per_atom": 6}, "notes_on_the_results": {"notes": ["By their coarse meshes of k-points, the list's energies can be several meV off.", "The crystal lies 6 meV per atom above another structure of this formula, one from the Materials Project in space group R3c.", "Spins are opposed in half of the Fe–Fe pairs at 4.32 Å and in all at 6.11 Å. The spins form alternating (111) layers, 3.5 Å apart. The pairs that I bridges at over 140° are Fe–I–Fe at 6.11 Å (180°), all opposed.", "This is the lowest state found from ten collinear starts. The list's distances and energies, per Fe, are from rougher runs with fewer k-points, on the structure relaxed from parallel spins. With the full k-points, and relaxed only where that promised a gain, this state lies 16.7 meV per Fe below parallel spins. Relaxing this order promised next to no gain, so its structure is the one to which the parallel start relaxed. The list leaves out further states, from −6.0 up.", "The electrons with a U may settle in several states, and this is the lowest that a search found in this cell. The orbitals with a U have less symmetry than the starting structure, and the atoms were free to follow. A run that starts from free atoms' orbitals, with high parallel spins, ends instead in another insulating state. That lies 15 meV per atom above the lowest state that a search of the orbitals finds, with both on a starting guess that a learned potential had relaxed and DFT hadn't."]}}